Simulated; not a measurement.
{"property": "capture of carriers at a defect's level", "host": "hafnon, HfSiO₄", "formula": "HfSiO4", "space_group": "I4_1/amd", "defect": "Zn on a site of Hf", "symbol": "Zn_Hf", "level": "(+2/+1)", "series": ["Capture at the levels of Zn_Hf in hafnon, HfSiO₄", "Capture at the (+2/+1) level of Zn_Hf in hafnon, HfSiO₄, alone and with a neighbouring defect", "Capture at the (+2/+1) level of defects on a site of Hf in hafnon, HfSiO₄", "Capture at the (+2/+1) level of Zn on a cation's site, in several hosts"], "method": "Every value is calculated by DFT, and not measured, in our plane-wave PAW DFT code. Each is under its method's name: the screened hybrid HSE06; DD-r²SCAN, which is r²SCAN with a share of 1/ε∞ = 0.269 of unscreened exact exchange; the middle-range hybrid HISS; or plain r²SCAN, whose gap is too narrow. The cell has 180 sites, on r²SCAN's lattice, with one mean-value k-point and smooth cutoffs centred on 510 eV (HSE06 and HISS) and 540 eV (DD-r²SCAN and r²SCAN). Each charge's start came from a search of many sites, shapes and spins in r²SCAN and HSE06. HSE06 relaxed those starts. To find two states that a downhill path joins, one charge's structure is then given the other charge and relaxed. Each method relaxed both states at those spins, and followed each along the line through the minima, with closed shells kept unpolarised. Lower electronic states were searched for at both minima's structures, and not at the other points. The points take a looser SCF tolerance than the default, which moved a test's energy by under 0.2 meV. Where the carrier leaves its orbital on the defect, the difference of the two curves is extended as a straight line. Levels have Kumagai and Oba's correction (Phys. Rev. B 89, 195205), and count from that method's own band edges. The ions beyond the cell are added, as a second vibration that a point charge displaces, to the relaxation energies, Huang–Rhys factors, light, barriers and cross-sections. Cross-sections follow Alkauskas, Yan and Van de Walle (Phys. Rev. B 90, 075202), on each method's anharmonic curves. All take HSE06's electron–phonon coupling with the bands within 26 meV of the edge, uncorrected for the cell's charge, and a point charge's Sommerfeld factor at HSE06's harmonic mean mass. That analysis is by our own code. There is no spin–orbit coupling, dispersion term, vibrational entropy or narrowing of the gap by vibrations.", "lab_check": {"result": "This kind missed most of the marks that were set before it was compared with measurements. Only its levels passed. The figures are HSE06's, mostly for Si, Ge and GaN, and no gate oxide or silicon nitride was checked.", "levels": "Passed in HSE06 and DD-r²SCAN, and missed in the other two. 55 of 57 were found, and missed by 0.13 eV on average (10% of the gap), and by up to 0.67. DD-r²SCAN's missed by 0.13, HISS's by 0.18 and r²SCAN's by 0.28. Differences within a host missed by 0.14 eV, which is 90% of their mean size, though those over 0.2 eV had the right sign in 93% of pairs. The only three in oxides (Ga₂O₃ and ZnO) were all about 0.4 eV too shallow (34 to 71% of their depth). HSE06's gaps of GaN and AlN are 8% too narrow, and the other hybrids' 5 to 16% too wide. Oxides' gaps may be further off.", "relaxation_energies": "Missed. 20 were too large by 0.17 eV on average (53% of the measured mean), as an offset and not a factor, and the other hybrids' were larger still. In GaN about 0.07 eV of that comes from how the measured ones are defined. Changes within a host were good to 28%, and those over 0.1 eV had the right sign in 96% of pairs. Ten phonon energies were 37% too low, largely as they leave out the ions beyond the cell.", "light": "Missed. All 16 energies were too low, by 0.45 eV on average (17%; DD-r²SCAN's missed by 12% and HISS's by 11%) and by up to 1.3 in ZnO, though changes over 0.2 eV within a host all had the right sign. Ten widths in GaN were within 11% on average, but their order was unreliable.", "cross_sections": "Missed badly. 30 of 44 got a value. The 16 that release under three times their relaxation energy were off by a median factor of 10, and by up to 10⁵. The other 14 were off by a median factor of about 6,000, and by up to 10¹⁰ or more, nearly all too low, as were all 7 at attractive centres.", "barriers": "Missed. The cross-sections' own had a value for only 11, which missed by 0.02 eV on average, or as much as their size. Of the 16 classical barriers on the curves, 8 were under 0.1 eV, and the rest were 0.12 to 2.3 eV. So a high barrier or a small cross-section here doesn't show that the real capture is slow."}, "known_error": "A random sample, of 69 levels of 25 defects, was repeated in HSE06 in a cell about twice as large, at one k-point. In gaps over 2 eV the levels moved by 0.3% of the gap on average, the relaxation energies by 1.5% of their mean and the barriers by 5% of theirs. In narrower gaps those were 1.3%, 7% and 27%, the last mostly in a few cases. Cross-sections typically moved under twofold, but at worst by over 10⁵ (in Ge). By the later, fuller set of those repeats, about one in nine distances between the minima, and one in seven Huang–Rhys factors, moved by 10% or more. Searching 26 crossings in all coordinates changed their barriers by about 20% of their mean, and lowered 5 by over 0.1 eV. In a small cell, VASP's HSE06 repeated 172 sums of the two relaxation energies to 0.3% of their mean in the wider gaps, and to 0.5% in the narrower. In one more it ended in another electronic state, and was 55% higher. A barrier that rests on an extended curve is rough. Searching 47 defects again, with three times the random moves, found a state that was over 0.1 eV lower at 5 of their 154 stable charges (3%), all in oxides.", "definitions": "Q is the mass-weighted distance along the straight line from the higher charge's minimum (x = 0) to the lower's (x = 1). A charge's relaxation energy is its energy at the other's structure above its own minimum. Its phonon energy is from the cell's curvature along Q about that minimum, and its Huang–Rhys factor counts the phonons in its relaxation. A barrier on the curves is the least classical energy at which the two states meet, with the carrier at its band's edge. Tunnelling or a crossing off the line can make a real activation energy far lower, and a repulsive centre's field adds to it. Marcus's is (released − λ)²/4λ, for the mean relaxation energy λ, where the two are within twofold. A capture is inverted if it releases more than the final charge's relaxation energy. Light's energies are vertical ones, between the level and that band's edge. They're given where they lie in the gap and both charges keep the carrier on the defect, and don't show that it glows. A width is at half height, for a Gaussian. It takes one vibration along the line for all those in the cell, and so is narrower than they would give wherever soft and stiff ones both take part. A cross-section is for direct capture by many phonons alone, into one final structure, and is the coefficient over √(3kT/m), with the density-of-states mass. It leaves out capture through excited or hydrogen-like states, other vibrations, Auger capture and light, so a real one can be far larger. The carrier is taken to be in its band, though many oxides trap holes by themselves. A host's atom between the sites, with an empty site beside it, has sometimes just swung aside by about 1 Å, with its bonds whole. A small v is a vacancy.", "notes_with_values_in_HSE06_unless_they_name_another_method": ["Some of these results are doubtful; see the notes after them."], "band_gap_eV": {"HSE06": 7.24, "DD-r²SCAN": 8.59, "HISS": 8.21, "r²SCAN": 5.99}, "level_above_valence_band_eV": {"HSE06": 0.08, "DD-r²SCAN": 0.82, "HISS": 0.62}, "distance_between_the_minima_u½Å": {"HSE06": 2.91, "DD-r²SCAN": 3.25, "HISS": 3.35}, "longest_move_of_an_atom_Å": {"HSE06": 0.21, "DD-r²SCAN": 0.26, "HISS": 0.28}, "part_of_each_relaxation_energy_from_ions_beyond_the_cell_eV": 0.31, "states": [{"charge": 2, "net_spin_μB": 2, "structure_in_HSE06": "One Zn lies 0.44 Å from an 8-fold site of Hf, with 6 O at 1.89 to 2.41 Å. Of the host's other atoms, these have drawn together: O–O from 2.83 to 1.45 Å.", "relaxation_is_a_rough_one_from_an_extended_curve_in": "HSE06, DD-r²SCAN and HISS", "relaxation_energy_eV": {"HSE06": 0.86, "DD-r²SCAN": 1.22, "HISS": 1.32}, "phonon_energy_meV": {"HSE06": 28, "DD-r²SCAN": 29, "HISS": 30}, "Huang_Rhys_factor": {"HSE06": 23.0, "DD-r²SCAN": 35.0, "HISS": 37.0}}, {"charge": 1, "net_spin_μB": 1, "structure_in_HSE06": "One Zn lies 0.46 Å from an 8-fold site of Hf, with 7 O at 1.91 to 2.49 Å. Of the host's other atoms, these have drawn together: O–O from 2.83 to 1.45 Å.", "relaxation_energy_eV": {"HSE06": 1.32, "DD-r²SCAN": 1.59, "HISS": 1.66}, "phonon_energy_meV": {"HSE06": 34, "DD-r²SCAN": 34, "HISS": 34}, "Huang_Rhys_factor": {"HSE06": 33.0, "DD-r²SCAN": 41.0, "HISS": 43.0}}], "electron_capture": {"reaction": "Zn_Hf(+2) + e⁻ → Zn_Hf(+1)", "centre": "attractive", "energy_released_eV": {"HSE06": 7.16, "DD-r²SCAN": 7.76, "HISS": 7.59}, "barrier_rests_on_an_extended_curve_in": "HSE06, DD-r²SCAN and HISS", "barrier_on_the_curves_eV": {"HSE06": "over 2.5", "DD-r²SCAN": "over 2.5", "HISS": "over 2.5"}, "Marcus's_barrier_eV": {"HSE06": "over 2.5", "DD-r²SCAN": "over 2.5", "HISS": "over 2.5"}, "emitted_light_eV": {"HSE06": 5.84, "DD-r²SCAN": 6.17, "HISS": 5.93}, "its_width_at_0_K_eV": {"HSE06": 0.53, "DD-r²SCAN": 0.62, "HISS": 0.63}, "doubts_on_the_cross_section": "In HSE06 the capture releases over three times its relaxation energy, where one vibration gives far too little, and other routes usually take over. An attractive centre often captures much faster through its hydrogen-like states.", "direct_multiphonon_cross_section_at_300_K_cm²": {"HSE06": "under 1e-24", "DD-r²SCAN": "under 1e-24", "HISS": "under 1e-24"}, "in_HSE06": {"coupling_eV_per_u½Å": 0.0093, "coupling_taken_at": "Zn_Hf(+2)", "Sommerfeld_factor_at_300_K": 45.0}}, "hole_capture": {"reaction": "Zn_Hf(+1) + h⁺ → Zn_Hf(+2)", "centre": "repulsive", "energy_released_eV": {"HSE06": 0.08, "DD-r²SCAN": 0.82, "HISS": 0.62}, "barrier_rests_on_an_extended_curve_in": "DD-r²SCAN", "barrier_on_the_curves_eV": {"DD-r²SCAN": 0.04}, "Marcus's_barrier_eV": {"HSE06": 0.23, "DD-r²SCAN": 0.06, "HISS": 0.13}, "absorbed_light_that_frees_the_carrier_eV": {"HSE06": 1.4, "DD-r²SCAN": 2.41, "HISS": 2.28}, "direct_multiphonon_cross_section_at_300_K_cm²": {"HSE06": 2.9e-22, "DD-r²SCAN": 6.4e-19, "HISS": 4e-20}, "its_range_among_the_hybrids_in_decades": 3.3, "in_HSE06": {"coupling_eV_per_u½Å": 0.018, "coupling_taken_at": "Zn_Hf(+2)", "Sommerfeld_factor_at_300_K": 0.00016, "coefficient_at_300_K_cm³_per_s": 1.8e-15, "cross_section_cm²": {"150 K": "under 1e-24", "450 K": 1e-20}, "its_activation_energy_near_300_K_eV": 0.26}}, "agreement_between_methods": {"the_level_lies": {"in the gap's lower half": "HSE06, DD-r²SCAN and HISS"}, "the_lower_barrier_on_the_curves_is": {"the hole's": "HSE06, DD-r²SCAN and HISS"}, "the_electron's_capture_is": {"inverted": "HSE06, DD-r²SCAN and HISS"}, "the_hole's_capture_is": {"not inverted": "HSE06, DD-r²SCAN and HISS"}, "range_of_λ_among_the_hybrids_as_percent_of_its_mean": 30}, "atoms_in_HSE06": {"orbital_that_takes_the_carrier": "By Löwdin's projections at x = 0.5 and one k-point, which can make like atoms differ, it has 50% on O6 (mostly p), 13% on O11 (mostly p), 8% on O5 (mostly p) and 7% on O9 (mostly p), and 5% on the half of the atoms that is furthest from the defect.", "bonds_and_near_distances_that_change_most_Å_from_+2_to_+1": ["O6–Zn1 2.413 → 2.100", "Zn1–O4 2.225 → 2.491", "Hf1–O6 2.189 → 2.085", "Hf2–O5 2.141 → 2.053", "Hf1–O10 2.204 → 2.286", "O3–Zn1 2.166 → 2.243"], "columns": "atom | place at x = 0, in Å from the defect's middle | move to x = 1, in Å | moments at x = 0 and 1, in μB | Bader charges likewise", "nearest_atoms": ["Zn1 | 0.00 0.00 0.00 | -0.05 0.06 -0.19 | 0.02 0.00 | 1.47 1.47", "O1 | 0.23 -1.83 -0.39 | 0.01 0.02 0.01 | 0.00 0.00 | -1.52 -1.52", "O2 | -1.88 0.43 0.34 | -0.01 0.00 0.07 | 0.02 0.00 | -1.51 -1.53", "O3 | 1.69 0.86 1.03 | -0.03 -0.03 -0.01 | 0.01 0.01 | -0.83 -0.83", "O4 | 0.14 -0.95 2.00 | 0.00 -0.04 0.05 | 0.00 0.00 | -1.55 -1.55", "O5 | 1.40 0.42 -1.82 | 0.08 -0.01 -0.09 | 0.08 0.01 | -1.51 -1.53", "O6 | -1.10 0.22 -2.14 | 0.05 0.15 0.12 | 0.66 0.00 | -1.03 -1.54", "O7 | 0.10 2.46 -0.41 | 0.05 0.02 0.02 | 0.79 0.78 | -0.92 -0.92", "O8 | 0.78 1.49 1.98 | -0.03 -0.02 -0.01 | 0.00 0.00 | -0.85 -0.85", "Hf1 | -3.17 0.39 -1.46 | 0.10 -0.01 -0.02 | 0.00 0.00 | 2.85 2.85", "Hf2 | 3.53 0.40 -1.63 | -0.02 -0.01 -0.01 | 0.01 0.00 | 2.85 2.84", "O9 | 0.30 -0.84 -4.07 | -0.03 0.01 0.00 | 0.05 0.00 | -1.51 -1.53", "O10 | -4.30 0.38 0.43 | -0.01 -0.01 0.01 | 0.00 0.00 | -1.53 -1.54", "O11 | -3.00 -0.81 -3.37 | -0.11 -0.04 -0.03 | 0.14 0.00 | -1.45 -1.54"]}, "curves_in_HSE06": {"columns": "x | Q in u½Å | the cell's energy in eV above its own minimum, of Zn_Hf(+2) | of Zn_Hf(+1). Brackets mark a point that the curve leaves out, as one charge's electrons are changing their state there or before it, and a dash one that wasn't obtained.", "points": ["-1.61 | -4.69 | 2.633 | –", "-1.22 | -3.56 | 1.423 | –", "-0.83 | -2.42 | 0.620 | –", "-0.44 | -1.29 | 0.167 | (1.648)", "0.00 | 0.00 | 0.000 | 1.010", "0.25 | 0.73 | 0.046 | 0.608", "0.50 | 1.46 | 0.170 | 0.278", "0.75 | 2.19 | 0.332 | 0.071", "1.00 | 2.91 | (0.417) | 0.000", "1.35 | 3.94 | (0.566) | 0.152", "1.70 | 4.94 | (1.014) | 0.619", "2.03 | 5.91 | (1.797) | 1.425", "2.36 | 6.87 | (2.981) | 2.635"]}, "host_crystal": {"primitive_cell_Å": ["3.2906 3.2906 2.9854", "-3.2906 -3.2906 2.9854", "3.2906 -3.2906 -2.9854"], "supercell_matrix": [[3, 1, 1], [-1, 0, 2], [-2, -3, -2]], "nearest_image_Å": 13.7, "means_over_directions_in_r²SCAN": {"optical_permittivity": 3.72, "static_permittivity": 11.6, "mean_longitudinal_optical_phonon_meV": 95}, "masses_of_one_band_and_valley_in_HSE06": {"electron": {"density_of_states": 6.1, "harmonic_mean": 2.6}, "hole": {"density_of_states": 3.6, "harmonic_mean": 2.3}}}, "notes_on_the_results": {"notes_with_values_in_HSE06_unless_they_name_another_method": ["The search for starts, in HSE06 or r²SCAN, met a state well under its own lowest Zn_Hf(+2), at this charge or another, in which the host had rearranged further or another defect had formed. That state wasn't taken as a start.", "The search for starts, in HSE06 or r²SCAN, met a state well under its own lowest Zn_Hf(+1), at this charge or another, in which the host had rearranged further or another defect had formed. That state wasn't taken as a start.", "In r²SCAN a carrier spread over the cell on relaxing, so there are no values."]}, "run_times": ["HSE06 relaxation and search for lower electronic states in our DFT code, 3 runs (180 atoms): 53 to 68 s each on one H100.", "HSE06 in our DFT code: both charges' relaxations, the points of both curves, and the searches for lower electronic states (180 atoms): 433 s on one H100.", "HSE06 relaxation of the perfect supercell, and band edges in the primitive cell, in our DFT code (180 atoms): 23 s on one H200.", "HSE06 electron–phonon couplings with the band edges in our DFT code (180 atoms): 203 s on one H100.", "DD-r²SCAN in our DFT code: both charges' relaxations, the points of both curves, and the searches for lower electronic states (180 atoms): 471 s on one H100.", "DD-r²SCAN relaxation of the perfect supercell, and band edges in the primitive cell, in our DFT code (180 atoms): 21 s on one H200.", "HISS in our DFT code: both charges' relaxations, the points of both curves, and the searches for lower electronic states (180 atoms): 477 s on one H100.", "HISS relaxation of the perfect supercell, and band edges in the primitive cell, in our DFT code (180 atoms): 57 s on one H200.", "r²SCAN in our DFT code: both charges' relaxations, the points of both curves, and the searches for lower electronic states (180 atoms): 1,598 s on 32 vCPUs (AMD EPYC 9755).", "r²SCAN relaxation of the perfect supercell, and band edges in the primitive cell, in our DFT code (180 atoms): 29 s on 32 vCPUs (AMD EPYC)."]}